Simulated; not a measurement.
{"formula": "Rb2LaUTe4", "space_group": "P2/m", "property": "refractive index and optical absorption", "method": {"name": "r²SCAN+rVV10 by independent particles, moved to HSE06's gap, without excitons, local fields, phonons or spin–orbit coupling", "program": "dft", "known_error": "In our test on PbTe, whose gap spin–orbit coupling nearly closes, this method falsely made it a solar cell of 28% efficiency."}, "notes": ["Spin–orbit coupling, which is left out, splits a partly filled f shell, and may change the gap and this spectrum markedly.", "The onsets share the error of HSE06's gap. We have no test on such magnets, and in our tests on four magnetic dioxides of actinides HSE06 missed the measured gap by 0.3 eV on average.", "Coordinates of k are in the reciprocal axes of the conventional cell.", "The remaining notes are on the crystal's structure and ground state.", "A partly filled 5f shell has several states in r²SCAN, and a calculation can end in one that is up to 0.1 eV per atom above the lowest, with another gap and another ranking of the magnetic orders.", "The ground state's moments on uranium are the spins alone, without the orbital moments that spin–orbit coupling brings. The real moments on uranium, and their order, may be quite different, or they may vanish.", "The ground state's two gaps alone don't show whether spin–orbit coupling has inverted the bands.", "With spin–orbit coupling a gap in r²SCAN+rVV10 is usually too narrow, unless the bands are inverted, so it needn't be nearer the real one than the gap without.", "r²SCAN+rVV10 can choose the wrong magnetic order, or give one to a crystal that really has none."], "caution": "Some of these results are doubtful; see the notes after them.", "structure": {"cell": {"a": 8.092, "b": 4.67, "c": 8.847, "beta": 107.74}, "sites": [["Rb", "1a", 0, 0, 0], ["Rb", "1e", 0.5, 0.5, 0], ["La", "1f", 0, 0.5, 0.5], ["U", "1g", 0.5, 0, 0.5], ["Te", "2m", 0.2401, 0, 0.7097], ["Te", "2n", 0.2675, 0.5, 0.2919]], "relaxed_in": "r²SCAN+rVV10", "starting_structure": "a calculated one from the Alexandria database"}, "values": {"refractive_index_at_long_wavelengths": 2.43, "electronic_permittivity": 5.91, "refractive_index_at_589_nm": 2.33, "refractive_index_at_589_nm_by_polarisation": {"at 9° from c": 2.3, "along b": 2.34, "nearly perpendicular to the bc plane": 2.34}, "birefringence_at_long_wavelengths": 0.238, "birefringence_at_589_nm": 0.039, "abbe_number": null, "onset_of_direct_absorption_at_1_per_μm_eV": 1.29, "onset_above_band_gap_eV": 0.05, "onset_of_direct_absorption_at_10_per_μm_eV": 3.43, "direct_absorption_at_589_nm_per_μm": 3.3, "efficiency_of_an_ideal_solar_cell_0.5_μm_thick_by_direct_absorption_percent": 30.0}, "ground_state": {"method": "r²SCAN+rVV10", "program": "dft", "energy_above_hull_meV_per_atom": 0, "magnetic_order": "ferromagnetic", "kind_of_order_is_decided_in_this_method": false}, "notes_on_the_results": {"notes": ["Spin–orbit coupling takes much of r²SCAN+rVV10's gap, so this spectrum, which lacks it, may be far from the real one.", "Every transition is moved up by 0.87 eV, which makes the least direct gap 1.25 eV, as in HSE06. That is also its band gap.", "The transition across r²SCAN+rVV10's least direct gap, at the zone-boundary point k = (0.5, 0.5, −0.5), is weak: its Kane energy 2|p|²/m is 0.17 eV, as a mean over polarisations. The first transition at that point whose mean Kane energy is 1 eV or more lies 2.02 eV higher.", "Some polarisation reaches 1 per μm at 1.26 eV, and at 1.42 eV all of them do, a spread of 0.16 eV. The first polarisation lies along b and the last along c, 90° apart.", "Up to 8 eV, the mean ε₂, smoothed by 0.1 eV, has peaks of 2.0 at 1.7 eV, 7.1 at 3.8 eV and 8.4 at 6.4 eV.", "Light of 589 nm lies above the direct gap, so the index there is the real part of a complex one, which we haven't tested and which can change fast with the wavelength. The mean index rises by 0.1535 from 656 to 486 nm, for an Abbe number of 8.7, which doesn't count, since the crystal absorbs at or near those wavelengths.", "Sunlight (AM1.5G) offers 37.8 mA/cm² above the band gap of 1.25 eV, of which a film 500 nm thick on a mirror, with no reflection at its front, absorbs 34.4. With only the radiative loss of a perfect absorber with that gap, a film's efficiency would be 30.0%. That is as uncertain as the absorption near the edge.", "The shift exceeds the gap that it corrects, so the strength of the absorption near the edge is uncertain. Where that absorption is strong, the index is uncertain too, even at long wavelengths. In a magnet one shift for all transitions is crude, and those within an ion's own shell, which colour many such crystals, are missing. With uranium, spin–orbit coupling could lower the edge by anything from almost nothing to about 1.2 eV, and no value from this spectrum is corrected for that. If p, d or f levels of uranium and Te form a band edge, spin–orbit coupling mixes them, which can brighten a weak or forbidden transition, though not one that parity forbids, and can shrink the spread between polarisations. r²SCAN+rVV10 misplaces the f levels of La and uranium, so the transitions from or to them are unreliable.", "The remaining notes are on the crystal's structure and ground state.", "The magnetic order is undecided, since the lowest states are too close to rank with confidence.", "The gap depends on the order: in r²SCAN+rVV10 and on the same k-points, another state, with opposed spins and no net moment, has a gap that is 0.09 eV wider.", "The magnetic order is in doubt, since the runs that ranked the orders may have filled the orbitals differently.", "In r²SCAN+rVV10, a gap as narrow as this crystal's is often half the real one, or less."]}, "run_times": {"this_property": ["HSE06 single point with band energies, 2 runs (8 atoms, 30 k-points, bands at 6 k-points, spin-polarised): 5.2 to 14 min each on 16 vCPUs (Intel Xeon).", "PBEsol+U single point, 2 runs (8 atoms, 12 k-points, spin-polarised): 13 to 89 s each on 4 vCPUs (Intel Xeon).", "PBEsol+U search for the lowest filling of the orbitals (8 atoms, 12 k-points, spin-polarised, light settings): 43 s on 4 vCPUs (Intel Xeon).", "r²SCAN+rVV10 single point with independent-particle optics, 2 runs (8 atoms, 128 k-points, spin-polarised): 5.7 min (1 k-point for the optics, 36 empty bands) and 25 min (78 empty bands, k·p interpolation between the k-points) on 16 vCPUs (Intel Xeon).", "Together these used 14 vCPU-hours."]}}